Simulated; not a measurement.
{"formula": "TiW3Fe8", "space_group": "P3m1", "property": "plasma frequency and Fermi velocity", "method": {"name": "r²SCAN", "program": "The DFT code and BoltzTraP2 26.3.1", "known_error": "In our tests on 28 metals, its plasma frequencies missed the measured ones by 13% in the median and were mostly too high, most of all in the magnets Fe and FeSn, at 1.7 and 2.6 times the measured."}, "notes": ["BoltzTraP2 interpolated the bands from 173 irreducible k-points. The sums over the Fermi surface are at 300 K, without spin–orbit coupling. The plasma frequency is Drude's, unscreened. All electrons are taken to have one mean free path λ, which isn't calculated. Correlations that make electrons heavier are left out.", "These are the figures of the magnetic order that is given, and can change much with that order.", "The remaining notes are on the crystal's structure and ground state.", "r²SCAN puts the magnetic metals Cr, Fe and Co too low in energy beside many of their compounds, so one that has been made can seem unstable, most of all where that element is among its competing phases.", "r²SCAN can give a metal moments that are too large, or that the real one lacks, and can choose the wrong order."], "values": {"plasma_frequency_eV": 2.18, "rms_fermi_velocity_1e5_m_per_s": 1.61, "resistivity_times_mean_free_path_1e-16_ohm_m2": 20.2, "lowest_plasma_frequency_eV": 1.9, "highest_plasma_frequency_eV": 2.31, "resistivity_times_mean_free_path_along_best_axis_1e-16_ohm_m2": 18.5, "resistivity_times_mean_free_path_along_worst_axis_1e-16_ohm_m2": 24.7, "spin_polarisation_of_current_percent": -35}, "structure": {"cell": {"a": 4.795, "c": 7.812}, "sites": [["Ti", "1a", 0, 0, 0], ["W", "1a", 0, 0, 0.3854], ["W", "1b", "1/3", "2/3", 0.4985], ["W", "1b", "1/3", "2/3", 0.8729], ["Fe", "1c", "2/3", "1/3", 0.4378], ["Fe", "1c", "2/3", "1/3", 0.9375], ["Fe", "3d", 0.4971, 0.5029, 0.1878], ["Fe", "3d", 0.8362, 0.1638, 0.6891]], "relaxed_in": "r²SCAN", "starting_structure": "a calculated one from the Alexandria database"}, "ground_state": {"method": "r²SCAN", "program": "dft", "energy_above_hull_meV_per_atom": 132, "magnetic_order": "ferromagnetic"}, "notes_on_the_results": {"notes": ["The plasma frequency is 2.31 eV in the ab plane and 1.90 along c, with a root mean square of 2.18.", "The resistivity times λ is 18.5 × 10⁻¹⁶ Ω m² in the ab plane and 24.7 along c, with a harmonic mean of 20.2.", "The mean plasma frequency is 1.24 eV for the majority spin and 1.79 eV for the minority spin, which add in squares. In these sums the two spins have 0.67 and 0.25 states per eV and atom, with root-mean-square velocities of 1.07 and 2.54 × 10⁵ m/s. With one relaxation time, the current's spin polarisation is 35%, in favour of the minority spin."]}, "run_times": {"this_property": ["r²SCAN single point with band energies, 3 runs (12 atoms, 864 k-points, spin-polarised): from 45 s (bands at 173 k-points) to 74 s (bands at 320 k-points) on 16 vCPUs, summing to 2.9 min.", "BoltzTraP2, band interpolation and Boltzmann transport, 2 runs (12 atoms, 18 bands): 6 s (69 irreducible k-points) and 8 s (173 irreducible k-points) on 4 vCPUs (Intel Xeon).", "Together these used 47 vCPU-minutes."]}}